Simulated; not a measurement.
{"formula": "Li6NiH8", "space_group": "Fm-3m", "property": "effective masses", "method": {"name": "r²SCAN without spin–orbit coupling or phonons, as the bare bands' conductivity masses, averaged over each edge's carriers at 300 K", "program": "The DFT code and BoltzTraP2 26.3.1", "known_error": "We have no test on magnets, whose masses depend strongly on the functional."}, "notes": ["The distance to the next band is the least at one k-point, among the states within 0.1 eV of the edge.", "The masses are averaged over magnetic domains.", "The moments are held in their order, which a real crystal may have lost at 300 K. Another order, even of nearly the same energy, can halve or double a heavy mass.", "The remaining notes are on the crystal's structure and ground state.", "r²SCAN can choose the wrong magnetic order, or give one to a crystal that really has none."], "caution": "Some of these results are doubtful; see the notes after them.", "values": {"electron_mass_mₑ": 0.58, "electron_density_of_states_mass_mₑ": 0.6, "effective_density_of_conduction_states_at_300_K_per_cm3": 1.2e+19, "distance_to_the_next_conduction_band_of_its_spin_eV": 0.79, "hole_mass_mₑ": 0.54, "hole_density_of_states_mass_mₑ": 1.5, "effective_density_of_valence_states_at_300_K_per_cm3": 4.8e+19, "distance_to_the_next_valence_band_of_its_spin_eV": 1.1}, "structure": {"cell": {"a": 7.868}, "sites": [["Li", "24d", 0, 0.25, 0.25], ["Ni", "4a", 0, 0, 0], ["H", "8c", 0.25, 0.25, 0.25], ["H", "24e", 0.2149, 0, 0]], "relaxed_in": "r²SCAN", "starting_structure": "a calculated one, made by putting other elements into a structure from the Materials Project or the Crystallography Open Database and relaxing it with the learned potential PET-OMat"}, "ground_state": {"method": "r²SCAN", "program": "dft", "energy_above_hull_meV_per_atom": 22, "magnetic_order": "antiferromagnetic"}, "notes_on_the_results": {"notes": ["The gap of these bands, 0.32 eV, is well under HSE06's, 1.71, but HSE06 can overstate the gaps of such compounds, so either may be the nearer.", "The real crystal may be a metal, without these band edges.", "The magnetic cell is twice as large as the crystal's primitive cell. That folds the bands, so the next band can be the same one, brought from another wavevector.", "The remaining notes are on the crystal's structure and ground state.", "In its magnetic order, a distortion strains the crystal by up to 0.7%, which is averaged out in the structure that is given.", "Without a U, the gap in r²SCAN of a compound with moments on an open d shell can be several times too narrow."]}, "run_times": {"this_property": ["r²SCAN single point with band energies, 7 runs (30 atoms, 150 k-points, spin-polarised): from 8 s (bands at 32 k-points) to 50 s (bands at 171 k-points) on 16 vCPUs (Intel Xeon), summing to 2.3 min.", "BoltzTraP2, band interpolation and Boltzmann transport (30 atoms, 4 bands, 509 irreducible k-points): 11 s on 4 vCPUs (AMD EPYC).", "Together these used 37 vCPU-minutes."]}}